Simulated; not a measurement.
{"formula": "Li4Ba", "space_group": "P6_3/mmc", "property": "surface energy and work function", "of": {"face": "(1 0 -1 0)", "terminations": ["2 Ba, with 2 Ba at 0.52 Å beneath it as cut", "4 Li, with Li at 1.24 Å beneath it as cut"]}, "method": {"name": "r²SCAN on a slab", "program": "dft", "known_error": "In our r²SCAN tests, work functions were 0.2 eV too low on average and up to 0.7 (37 faces of 16 crystals), and five elements' mean surface energies within 21% of measurement; compounds' are untested."}, "notes": ["The surface stress is rough: in our test on one face of a metal, it went from 0.8 to 1.9 N/m with the mesh and the thickness.", "The cut breaks 28.6 Li–Ba (3.84 to 4.11 Å), 4.1 Li–Li (3.22 Å) and 2.0 Ba–Ba (4.54 Å) bonds per nm², for the two new faces together.", "The slab's two sides differ, so its energy and stress are their means, and any pair of numbers is in the order of the terminations.", "The slab is bare and stoichiometric. A learned potential (PET-OMat) chose its cut and starting positions, from which r²SCAN relaxed it, with its middle held. A reconstruction may have been missed, and no other thickness was tried."], "structure": {"cell": {"a": 10.892, "c": 8.993}, "sites": [["Li", "2a", 0, 0, 0], ["Li", "4f", "1/3", "2/3", 0.0858], ["Li", "6h", 0.9008, 0.8016, 0.25], ["Li", "12k", 0.163, 0.326, 0.0664], ["Ba", "6h", 0.5277, 0.0554, 0.25]], "relaxed_in": "r²SCAN", "starting_structure": "a measured one from the Crystallography Open Database", "slab": {"atoms": 60, "thickness_A": 18.9, "surface_cell": {"a": 8.99, "b": 10.89, "gamma": 90.0}}}, "values": {"mean_surface_energy_J_per_m2": 0.45, "work_function_eV": [2.26, 2.82], "mean_tensile_surface_stress_averaged_over_directions_N_per_m": 0.2, "outer_atoms_move_out_from_slab_middle_A": [{"Ba": -0.13}, {"Li": {"least": -0.2, "greatest": -0.04}}]}, "ground_state": {"method": "r²SCAN", "program": "dft", "energy_above_hull_meV_per_atom": 0, "magnetic_order": "none"}, "notes_on_the_results": {"notes": ["Another cut of this face gives 0.44 J/m², as the mean of its two sides.", "Another cut of this face gives 0.46 J/m²."]}, "run_times": {"this_property": ["The learned potential PET-OMat, first guess at the structure, which DFT may not use (30 atoms): 16 s on 4 vCPUs (AMD EPYC).", "The learned potential PET-OMat, screening and relaxations of candidate slabs, 4 runs: from 30 s (at most 112 atoms, 1 face) to 3.6 min (at most 200 atoms, 4 faces) on 16 vCPUs, summing to 7.8 min.", "r²SCAN relaxation in a fixed cell, 7 runs (60 atoms, cell with vacuum): from 31 s (16 k-points, 5 steps) to 64 s (16 k-points, 4 steps) on 16 vCPUs, summing to 5.8 min.", "r²SCAN single point, 10 runs: from 14 s (30 atoms, 200 k-points) to 52 s (60 atoms, 25 k-points, cell with vacuum) on 16 vCPUs, summing to 6.1 min.", "Together these used 5.3 vCPU-hours.", "These runs were for 7 cuts of its faces together."]}}